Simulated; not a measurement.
{"formula": "Ru2PdPt8", "space_group": "C2/m", "property": "orbital make-up of the electronic states", "method": {"name": "r²SCAN, with Löwdin's projections of the states", "program": "our DFT code", "known_error": "In our tests on 61 crystals, our DFT code and VASP agreed within 0.05 eV on a centre and 1 point on a share nine times in ten, but another choice of orbitals often changes a share by 10 to 60% of itself, and typically moves a centre by 0.1 eV, or by 0.3 for an early metal's d and 0.7 for a metal's p."}, "notes": ["Our DFT code projects the states on free atoms' orbitals, made orthogonal by Löwdin's method, and our own script averages over energy, so counts and shares are approximate.", "A shell's centre is the mean energy of the middle 80% of its filled states, over all its element's atoms, and its marks are the means around their 10% and 90% points. Its count includes its share of the bonds, so a formally empty shell has one too.", "Energies are from the Fermi level, and states are counted down to −12 eV. A shell may have gaps between its marks, so its centre is a mean and needn't be a level. Weight in a distant band can pull a mark far out, and the centre too.", "Densities of states are of both spins, and are converged to about 5%, except beside narrow peaks and in dips. Those at the Fermi level are averaged over about 0.1 eV, so beside a steep edge they take in its tail.", "The rest of the states lies in shells that aren't named, such as most elements' outer s, or in no orbital, as between the atoms. Most metals' empty p shells aren't projected on, so their neighbours' counts and shares take in part of that weight.", "These states are calculated without spin–orbit coupling, which would split Pt 5d.", "The remaining notes are on the crystal's structure and ground state.", "The magnetic orders were compared without spin–orbit coupling, which is strong on Ru, and can change which is lowest."], "caution": "The crystal's structure or ground state is in some doubt; see the notes after the results.", "values": {"filled_shells": {"Ru 4d": {"electrons_per_atom": 7.1, "centre_eV": -3.14, "lower_mark_eV": -6.2, "upper_mark_eV": -0.6}, "Pd 4d": {"electrons_per_atom": 9.2, "centre_eV": -2.94, "lower_mark_eV": -5.6, "upper_mark_eV": -0.8}, "Pt 5d": {"electrons_per_atom": 8.9, "centre_eV": -3.65, "lower_mark_eV": -6.2, "upper_mark_eV": -0.9}}, "states_at_the_fermi_level_per_eV_per_atom": 1.24, "mean_states_per_eV_per_atom_in_ranges_from_the_fermi_level": {"−1.5 to 0 eV": 1.15, "−0.3 to 0 eV": 1.2, "0 to 0.3 eV": 1.34, "0 to 1.5 eV": 0.76}, "shares_at_the_fermi_level_percent": {"Pt 5d": 63, "Ru 4d": 24, "Pd 4d": 8, "the rest": 5}, "states_at_the_fermi_level_per_eV_per_atom_of_its_element": {"Ru 4d": 1.67, "Pd 4d": 1.03, "Pt 5d": 1.07}}, "structure": {"cell": {"a": 14.126, "b": 3.888, "c": 6.198, "beta": 105.11}, "sites": [["Ru", "4i", 0.2708, 0, 0.3709], ["Pd", "2a", 0, 0, 0], ["Pt", "4i", 0.0945, 0, 0.4625], ["Pt", "4i", 0.1843, 0, 0.9171], ["Pt", "4i", 0.3612, 0, 0.8051], ["Pt", "4i", 0.4508, 0, 0.2697]], "relaxed_in": "r²SCAN", "starting_structure": "a calculated one from the Alexandria database"}, "ground_state": {"method": "r²SCAN", "program": "our DFT code", "energy_above_hull_meV_per_atom": 10, "magnetic_order": "antiferromagnetic"}, "notes_on_the_results": {"notes": ["Within 1.5 eV of the Fermi level the density of states, per eV and atom and averaged over about 0.1 eV, is highest (1.40) at +0.20 eV. Within 1.5 eV of the Fermi level it is lowest (0.26) at +1.45 eV.", "The remaining notes are on the crystal's structure and ground state.", "Only some starts reach its moments, and DFT often gives such a metal moments that the real one lacks, so this one's may not be real.", "Spin–orbit coupling takes the ground state's largest spin moment from 0.61 to 0.39 μB."]}, "run_times": {"this_property": ["Our DFT code, r²SCAN single point with density of states (22 atoms, 10×10×10 k-mesh, 18×18×18 k-mesh for the density of states, spin-polarised): 29 min on 16 vCPUs (AMD EPYC)."]}}